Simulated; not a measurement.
{"material": "amorphous SiO₂/largely crystalline HfO₂ with an oxide layer of 75% Dy and 25% Sm", "family": "dipole layers between amorphous silica and largely crystalline hafnia", "design": {"dopant": "Dy", "codopant": "Sm", "share": 25}, "added_cations_1e14_per_cm2": {"Dy": 5.44, "Sm": 1.81}, "method": "Learned potentials made this structure. NEP89 quenched the two films, and PET-MAD relaxed them, and then, with every mass set to 25 u, melted the middle of the stack at 5000 K, held it at 3200 K for 4.5 ps, cooled it to 1400 K in 9 ps and then to 100 K, and relaxed it. r²SCAN in our DFT code at 500 eV (PAW, Γ point, dipole correction) then relaxed it for up to 12 steps, towards 0.12 eV/Å. Atoms tagged 0 stayed where the potentials put them, and those tagged 2 moved as one body. The undoped stacks' and crystalline oxides' values were calculated beforehand in our DFT code, with the same PAW files. A threshold shift is the vacuum step of a blank, which is the same stack with a layer of HfO₂, less this stack's. The learned potential is poor for open 4f shells, so it melted Y in place of Dy, and only the DFT relaxation tells the two apart. There Dy is trivalent, with its 4f electrons held in the core, so their levels are left out of the gap. The learned potential is poor for open 4f shells, so it melted Y in place of Sm, and only the DFT relaxation tells the two apart. There Sm is trivalent, with its 4f electrons held in the core, so their levels are left out of the gap.", "check_against_measurements": "This method missed its check: for six elements, differences between mean shifts were 0.32 V off, where 0.25 was allowed and predicting no change gives 0.44. That supports a large change's direction, and not its size. The other quantities are unchecked. Measured with Dy alone, in other stacks: about −0.25 V from a 1 nm cap, of which an unknown share reached the interface (Van Elshocht et al., Journal of Vacuum Science and Technology B 27, 209, 2009). No measured shift was compared for Sm.", "limits": "There is no silicon channel, gate metal or fixed charge, and the layer was put at the interface by hand. The potentials have no explicit long-range electrostatics. PET-MAD's energies favour large dipoles more than r²SCAN's do, so it probably exaggerates differences between layers. The slab's free faces can set its gap. The melt's height is fixed by an assumed volume for each oxide, which the added thickness mostly repeats.", "note": "This is one small glass. Its step scatters from glass to glass by 0.6 to 1.2 V, depending on the layer, so only the mean of many is a prediction. A state's shares are as our DFT code divides it among the atoms, and another division would give other shares.", "caution": "Some of these results are doubtful; see the notes after them.", "zero_of_the_shifts": "The blank only adds HfO₂ to HfO₂, which should shift nothing, yet its vacuum step lies 0.26 ± 0.05 V from that of the stack with no layer, for an unknown cause. So the zero of these shifts is unsure by about that much, and those from the blank were mostly more negative than the measured ones.", "threshold_shift_of_all_cells_V": {"mean": -0.396, "standard_error": 0.062, "cells": 128, "mean_from_the_stack_with_no_layer": -0.131}, "r2SCAN": {"vacuum_step_hafnia_less_silica_eV": -0.221, "slab_gap_eV": 4.224, "highest_filled_state_shares": {"O": 0.95, "Si": 0.0, "Hf": 0.02, "Dy": 0.02, "Sm": 0.01}, "lowest_empty_state_shares": {"O": 0.68, "Si": 0.15, "Hf": 0.03, "Dy": 0.11, "Sm": 0.02}, "threshold_shift_V": -0.576, "largest_force_left_eV_per_angstrom": 0.095, "dopants": {"Dy": {"effective_coordination_number": 5.21, "oxygen_bond_angstrom": 2.252, "share_of_its_oxygens_on_Si": 0.39, "share_of_its_oxygens_on_Hf": 0.61}, "Sm": {"effective_coordination_number": 6.3, "oxygen_bond_angstrom": 2.387, "share_of_its_oxygens_on_Si": 0.15, "share_of_its_oxygens_on_Hf": 0.85}}, "Si_O_Si_bridges": 45, "oxygens_on_one_Si": 6, "O_O_bonds": 0}, "structure_from_the_learned_potentials": {"cell_angstrom": [10.5, 10.5, 29.0], "elements": "O Si O O Si O O O Si O O O Si Si O O Si O O Si Si Si O O O O O O O Si Si O O Si O Si Si O Si O O O O O O O Si O O Si O Si O Si O Si O O O Si O O O Si O O Si Si O O O O O O Hf O O Hf O Hf O Hf O O Hf O O O O O O Hf O O Hf Hf O O Hf O Hf O O O O O O Hf Hf Hf O Hf O Hf Hf O Hf O O O O Hf O O O Hf Hf O O Hf O O O Hf O O Hf O O O Hf O O O Dy Dy Dy Dy Sm O O O O O O O Dy O O O O Dy O Sm", "tags": "11101001111001111000000001101101110011010000100011111010011010010000101122212222121121212211212111112211211111222112112211221221122212111222122111111111111111111111", "positions_angstrom": [[2.796, 9.402, 11.738], [2.925, 7.957, 11.126], [5.974, 6.171, 9.015], [5.727, 4.44, 7.233], [6.822, 8.346, 11.726], [9.86, 3.636, 5.834], [4.069, 10.345, 7.572], [7.324, 7.834, 10.254], [0.686, 2.134, 11.814], [6.764, 3.763, 9.523], [5.872, 7.602, 12.73], [3.89, 1.062, 5.23], [5.192, 7.603, 6.018], [6.105, 0.867, 10.88], [0.786, 4.977, 9.846], [3.246, 5.696, 8.936], [1.697, 6.125, 9.144], [2.062, 2.992, 5.582], [9.553, 6.292, 5.992], [6.739, 4.906, 8.391], [4.602, 10.347, 6.027], [10.162, 10.208, 6.459], [0.714, 2.523, 7.77], [4.682, 3.587, 5.145], [3.867, 2.398, 7.488], [8.282, 8.232, 12.629], [2.257, 1.738, 12.151], [0.279, 1.008, 5.662], [8.826, 2.187, 8.905], [8.434, 8.555, 9.302], [3.622, 2.554, 5.869], [1.705, 7.441, 10.117], [3.572, 3.743, 11.327], [9.671, 7.906, 11.806], [6.201, 0.14, 6.194], [4.479, 6.776, 8.861], [1.55, 7.304, 13.627], [0.43, 1.694, 10.279], [4.22, 1.172, 8.514], [3.225, 1.456, 9.763], [7.399, 4.626, 5.257], [4.439, 8.884, 5.32], [8.222, 4.952, 7.704], [5.248, 6.187, 5.223], [5.65, 1.013, 9.321], [1.017, 6.368, 7.699], [5.783, 4.693, 5.641], [9.318, 7.638, 8.327], [2.732, 6.912, 12.472], [10.285, 4.82, 11.092], [4.894, 1.456, 11.847], [3.536, 2.177, 11.187], [10.395, 1.243, 12.86], [8.778, 4.847, 6.158], [6.464, 9.921, 11.448], [7.301, 9.563, 6.697], [8.658, 9.953, 5.918], [0.615, 3.777, 12.099], [7.368, 8.278, 16.876], [10.303, 7.266, 7.083], [7.405, 1.819, 11.123], [10.142, 0.188, 8.014], [4.367, 7.405, 7.388], [8.003, 2.915, 10.081], [7.586, 9.566, 8.3], [0.325, 8.695, 6.429], [10.347, 1.604, 8.781], [0.586, 2.57, 6.154], [8.958, 3.952, 10.852], [6.732, 8.081, 6.295], [9.563, 8.887, 10.49], [4.251, 7.747, 10.164], [8.74, 9.491, 21.84], [5.24, 6.768, 22.039], [1.741, 8.243, 23.425], [1.549, 5.62, 18.337], [3.482, 1.847, 23.849], [10.487, 0.406, 22.319], [5.233, 4.239, 21.843], [10.487, 5.655, 22.326], [3.543, 2.986, 19.671], [5.242, 8.242, 23.43], [3.329, 5.568, 16.213], [6.414, 6.049, 15.97], [6.988, 0.404, 22.326], [3.464, 5.468, 20.19], [6.986, 1.844, 23.854], [7.003, 10.31, 20.169], [10.49, 9.538, 23.792], [1.738, 6.768, 22.037], [7.003, 2.89, 19.54], [10.47, 1.781, 18.059], [1.737, 1.519, 22.033], [9.922, 2.817, 16.478], [8.734, 2.991, 23.43], [1.832, 9.88, 19.605], [3.558, 0.232, 20.237], [8.653, 5.313, 18.14], [7.172, 10.328, 16.587], [5.538, 7.671, 18.933], [1.734, 2.99, 23.426], [6.993, 9.538, 23.802], [2.048, 3.267, 14.947], [4.867, 3.916, 14.12], [3.49, 7.098, 23.849], [7.321, 1.61, 15.519], [1.579, 0.479, 17.908], [2.591, 1.83, 16.212], [8.813, 9.625, 19.677], [10.196, 6.688, 18.624], [10.486, 1.843, 23.85], [3.488, 5.655, 22.324], [8.739, 6.769, 22.038], [5.127, 9.59, 19.494], [1.865, 4.049, 19.661], [8.737, 1.521, 22.037], [8.533, 4.119, 19.787], [1.867, 8.409, 14.758], [3.492, 9.54, 23.8], [10.491, 7.096, 23.853], [10.475, 0.267, 20.199], [6.987, 6.634, 18.015], [5.245, 9.489, 21.844], [5.238, 1.517, 22.04], [8.963, 0.275, 17.939], [8.741, 8.242, 23.427], [6.987, 5.654, 22.327], [3.468, 0.738, 14.714], [8.455, 7.719, 19.196], [3.487, 0.405, 22.323], [6.978, 4.286, 23.804], [1.744, 9.49, 21.839], [1.703, 3.076, 17.715], [5.234, 2.992, 23.428], [6.951, 5.431, 20.21], [0.337, 8.614, 18.773], [5.292, 3.902, 19.786], [8.728, 4.241, 21.846], [6.992, 7.094, 23.855], [1.734, 4.239, 21.843], [4.979, 4.567, 16.024], [10.48, 4.286, 23.8], [3.483, 4.29, 23.801], [1.201, 5.83, 14.136], [2.93, 4.498, 13.266], [1.923, 10.35, 13.53], [3.603, 6.603, 18.331], [9.433, 1.399, 14.864], [1.066, 4.838, 16.234], [0.414, 8.225, 12.788], [3.165, 8.637, 18.84], [10.34, 3.018, 19.581], [4.493, 2.582, 16.402], [5.63, 10.465, 17.839], [10.384, 5.489, 20.263], [10.453, 6.875, 16.631], [6.98, 7.873, 14.693], [6.124, 9.823, 14.935], [8.989, 9.793, 15.375], [9.805, 6.283, 11.579], [0.928, 0.582, 15.452], [5.403, 1.58, 14.473], [5.357, 5.039, 18.093], [0.28, 9.094, 16.404]]}, "structure_after_r2SCAN": {"cell_angstrom": [10.5, 10.5, 29.0], "elements": "O Si O O Si O O O Si O O O Si Si O O Si O O Si Si Si O O O O O O O Si Si O O Si O Si Si O Si O O O O O O O Si O O Si O Si O Si O Si O O O Si O O O Si O O Si Si O O O O O O Hf O O Hf O Hf O Hf O O Hf O O O O O O Hf O O Hf Hf O O Hf O Hf O O O O O O Hf Hf Hf O Hf O Hf Hf O Hf O O O O Hf O O O Hf Hf O O Hf O O O Hf O O Hf O O O Hf O O O Dy Dy Dy Dy Sm O O O O O O O Dy O O O O Dy O Sm", "tags": "11101001111001111000000001101101110011010000100011111010011010010000101122212222121121212211212111112211211111222112112211221221122212111222122111111111111111111111", "positions_angstrom": [[2.792, 9.482, 11.625], [2.934, 8.021, 11.07], [5.975, 6.172, 9.003], [5.727, 4.44, 7.233], [6.818, 8.368, 11.679], [9.86, 3.636, 5.834], [4.069, 10.345, 7.572], [7.331, 7.82, 10.227], [0.711, 2.179, 11.781], [6.759, 3.758, 9.511], [5.854, 7.657, 12.685], [3.89, 1.062, 5.23], [5.192, 7.603, 6.018], [6.114, 0.894, 10.847], [0.788, 5.002, 9.835], [3.251, 5.697, 8.932], [1.707, 6.14, 9.139], [2.062, 2.992, 5.582], [9.553, 6.292, 5.992], [6.739, 4.906, 8.391], [4.602, 10.347, 6.027], [10.162, 10.208, 6.459], [0.714, 2.523, 7.77], [4.682, 3.587, 5.145], [3.867, 2.398, 7.488], [8.28, 8.259, 12.577], [2.28, 1.802, 12.12], [0.279, 1.008, 5.662], [8.828, 2.19, 8.895], [8.436, 8.561, 9.294], [3.622, 2.554, 5.869], [1.716, 7.478, 10.07], [3.585, 3.793, 11.267], [9.674, 7.945, 11.771], [6.201, 0.14, 6.194], [4.479, 6.776, 8.861], [1.576, 7.366, 13.557], [0.466, 1.724, 10.25], [4.22, 1.172, 8.514], [3.228, 1.463, 9.751], [7.399, 4.626, 5.257], [4.439, 8.884, 5.32], [8.222, 4.952, 7.704], [5.248, 6.187, 5.223], [5.665, 1.043, 9.286], [1.017, 6.368, 7.699], [5.783, 4.693, 5.641], [9.318, 7.638, 8.327], [2.763, 6.99, 12.408], [10.281, 4.854, 11.076], [4.907, 1.5, 11.8], [3.549, 2.229, 11.15], [10.4, 1.258, 12.772], [8.778, 4.847, 6.158], [6.481, 9.939, 11.37], [7.301, 9.563, 6.697], [8.658, 9.953, 5.918], [0.603, 3.811, 12.074], [7.402, 8.403, 16.774], [10.303, 7.266, 7.083], [7.423, 1.829, 11.108], [10.142, 0.188, 8.014], [4.367, 7.405, 7.388], [8.01, 2.929, 10.07], [7.586, 9.566, 8.3], [0.325, 8.695, 6.429], [10.347, 1.604, 8.781], [0.586, 2.57, 6.154], [8.952, 3.99, 10.82], [6.732, 8.081, 6.295], [9.558, 8.931, 10.46], [4.267, 7.777, 10.13], [8.779, 9.638, 21.669], [5.28, 6.915, 21.868], [1.781, 8.389, 23.254], [1.58, 5.706, 18.167], [3.522, 1.993, 23.678], [10.527, 0.553, 22.148], [5.273, 4.386, 21.671], [10.527, 5.802, 22.154], [3.572, 3.11, 19.546], [5.282, 8.388, 23.258], [3.388, 5.626, 15.981], [6.462, 6.158, 15.838], [7.028, 0.551, 22.155], [3.507, 5.598, 20.002], [7.026, 1.991, 23.683], [7.05, 10.416, 19.981], [10.53, 9.684, 23.621], [1.778, 6.914, 21.866], [7.028, 3.022, 19.374], [10.524, 1.851, 17.985], [1.776, 1.665, 21.862], [9.925, 2.881, 16.401], [8.774, 3.138, 23.259], [1.885, 9.962, 19.476], [3.598, 0.342, 20.064], [8.706, 5.406, 17.978], [7.184, 10.445, 16.476], [5.55, 7.768, 18.772], [1.774, 3.137, 23.255], [7.033, 9.684, 23.631], [2.084, 3.301, 14.79], [4.946, 3.968, 13.986], [3.529, 7.245, 23.678], [7.326, 1.724, 15.421], [1.609, 0.526, 17.752], [2.62, 1.886, 16.089], [8.86, 9.712, 19.534], [10.228, 6.788, 18.488], [10.526, 1.99, 23.679], [3.528, 5.802, 22.153], [8.779, 6.915, 21.867], [5.161, 9.683, 19.347], [1.901, 4.174, 19.522], [8.777, 1.668, 21.865], [8.559, 4.229, 19.629], [1.925, 8.475, 14.665], [3.532, 9.687, 23.629], [10.531, 7.242, 23.682], [10.512, 0.434, 20.005], [7.016, 6.731, 17.895], [5.285, 9.636, 21.673], [5.278, 1.664, 21.869], [9.035, 0.311, 17.755], [8.781, 8.388, 23.255], [7.027, 5.8, 22.156], [3.496, 0.753, 14.637], [8.481, 7.813, 19.049], [3.527, 0.551, 22.152], [7.017, 4.433, 23.632], [1.784, 9.636, 21.668], [1.735, 3.114, 17.607], [5.274, 3.139, 23.257], [6.989, 5.567, 20.024], [0.355, 8.692, 18.746], [5.312, 4.032, 19.635], [8.768, 4.388, 21.674], [7.032, 7.241, 23.683], [1.774, 4.386, 21.672], [5.047, 4.651, 15.877], [10.52, 4.433, 23.628], [3.523, 4.436, 23.629], [1.186, 5.888, 14.002], [2.999, 4.587, 13.228], [1.945, 10.403, 13.457], [3.625, 6.7, 18.115], [9.424, 1.502, 14.748], [0.929, 4.846, 16.098], [0.426, 8.278, 12.73], [3.182, 8.72, 18.682], [10.364, 3.151, 19.448], [4.515, 2.662, 16.251], [5.613, 10.564, 17.689], [10.437, 5.609, 20.108], [10.452, 6.988, 16.503], [7.018, 7.99, 14.624], [6.133, 9.932, 14.838], [8.952, 9.909, 15.184], [9.796, 6.321, 11.542], [0.933, 0.708, 15.304], [5.411, 1.658, 14.382], [5.377, 5.147, 17.93], [0.254, 9.24, 16.337]]}, "notes_on_the_results": {"known_limit": "Where our DFT code holds a lanthanide's 4f shell in the core, it uses pslibrary's PAW files with an added f projector. That projector was set by agreement with VASP, so a repeat in VASP isn't wholly independent. "}, "run_times": ["melt and quench of 2 cells with the learned potential PET-MAD, 64 runs (164 atoms): 2,102 to 5,793 s each on 4 vCPUs (AMD EPYC, Intel Xeon).", "r²SCAN relaxation in our DFT code, 128 runs (164 atoms): 162 to 1,256 s each on 16 vCPUs (AMD EPYC, Intel Xeon).", "HSE06 single point in our DFT code, 4 runs (164 atoms): 432 to 1,277 s each on 16 vCPUs (AMD EPYC, Intel Xeon)."]}